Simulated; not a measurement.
{"material": "amorphous SiO₂/largely crystalline HfO₂ with an oxide layer of 75% Gd and 25% Zr", "family": "dipole layers between amorphous silica and largely crystalline hafnia", "design": {"dopant": "Zr", "codopant": "Gd", "share": 75}, "added_cations_1e14_per_cm2": {"Gd": 5.44, "Zr": 1.81}, "method": "Learned potentials made this structure. NEP89 quenched the two films, and PET-MAD relaxed them, and then, with every mass set to 25 u, melted the middle of the stack at 5000 K, held it at 3200 K for 4.5 ps, cooled it to 1400 K in 9 ps and then to 100 K, and relaxed it. r²SCAN in VASP at 420 eV (PAW, Γ point, dipole correction) then relaxed it for up to 12 steps, towards 0.12 eV/Å. Atoms tagged 0 stayed where the potentials put them, and those tagged 2 moved as one body. A threshold shift is the vacuum step of a blank, which is the same stack with a layer of HfO₂, less this stack's. The learned potential is poor for open 4f shells, so it melted Y in place of Gd, and only the DFT relaxation tells the two apart. There Gd is trivalent, with its 4f electrons held in the core, so their levels are left out of the gap. Our DFT code has no PAW file of Eu, Gd or Yb with 4f in the core, so VASP calculated these cells. The undoped ones are our DFT code's.", "check_against_measurements": "This method missed its check: for six elements, differences between mean shifts were 0.32 V off, where 0.25 was allowed and predicting no change gives 0.44. That supports a large change's direction, and not its size. The other quantities are unchecked. Measured with Gd alone, in other stacks: about −0.35 V from a cap of unknown dose, though +0.11 V without the gate's silicon overlayer (Caraveo-Frescas et al., Applied Physics Letters, 2012). No measured shift was compared for Zr.", "limits": "There is no silicon channel, gate metal or fixed charge, and the layer was put at the interface by hand. The potentials have no explicit long-range electrostatics. PET-MAD's energies favour large dipoles more than r²SCAN's do, so it probably exaggerates differences between layers. The slab's free faces can set its gap. The melt's height is fixed by an assumed volume for each oxide, which the added thickness mostly repeats.", "note": "This is one small glass. Its step scatters from glass to glass by 0.6 to 1.2 V, depending on the layer, so only the mean of many is a prediction. A state's shares are of its weight inside VASP's PAW spheres, and another division would give other shares.", "zero_of_the_shifts": "The blank only adds HfO₂ to HfO₂, which should shift nothing, yet its vacuum step lies 0.26 ± 0.05 V from that of the stack with no layer, for an unknown cause. So the zero of these shifts is unsure by about that much, and those from the blank were mostly more negative than the measured ones. This layer's mean shift is negative from the blank and positive from the stack with no layer, so the calculation doesn't show which way it moves a threshold.", "threshold_shift_of_all_cells_V": {"mean": -0.244, "standard_error": 0.07, "cells": 128, "mean_from_the_stack_with_no_layer": 0.021}, "r2SCAN": {"vacuum_step_hafnia_less_silica_eV": -1.14, "slab_gap_eV": 4.268, "highest_filled_state_shares": {"O": 0.93, "Si": 0.0, "Hf": 0.02, "Gd": 0.04, "Zr": 0.0}, "lowest_empty_state_shares": {"O": 0.12, "Si": 0.01, "Hf": 0.28, "Gd": 0.04, "Zr": 0.55}, "threshold_shift_V": -0.721, "largest_force_left_eV_per_angstrom": 0.204, "dopants": {"Gd": {"effective_coordination_number": 5.39, "oxygen_bond_angstrom": 2.295, "share_of_its_oxygens_on_Si": 0.5, "share_of_its_oxygens_on_Hf": 0.46}, "Zr": {"effective_coordination_number": 5.16, "oxygen_bond_angstrom": 2.095, "share_of_its_oxygens_on_Si": 0.18, "share_of_its_oxygens_on_Hf": 0.73}}, "Si_O_Si_bridges": 43, "oxygens_on_one_Si": 10, "O_O_bonds": 0}, "structure_from_the_learned_potentials": {"cell_angstrom": [10.5, 10.5, 29.0], "elements": "O O O O Si O Si O O O O O Si O O Si Si Si O Si Si O O O Si O Si O O Si O O O Si O O O O O Si Si O O Si O O O O O Si Si O O O O O O Si Si O Si O O O Si Si O O Si O O Si O Hf Hf O O O O O O O O O O O O Hf O O Hf Hf O O O Hf Hf O O Hf O Hf Hf O Hf Hf Hf Hf O O Hf O Hf O O O O O O O O O O Hf O O O O Hf Hf Hf Hf O O O O Hf O Hf O O Hf O O O O Gd O O O O O Gd Zr Gd Gd O O Gd O Gd O Zr O O", "tags": "010011110010000101000110111100010010000011101100100010111111000110101101212112222211122112221222111211121121112222121111211121222112122222212111111111111111111111111", "positions_angstrom": [[7.958, 3.794, 7.52], [6.205, 8.695, 10.009], [5.118, 6.359, 5.22], [9.864, 5.05, 5.969], [2.88, 9.674, 9.465], [0.723, 2.756, 9.621], [2.802, 4.588, 10.981], [6.857, 10.414, 12.004], [9.252, 0.925, 7.672], [0.346, 1.408, 5.538], [4.345, 4.373, 11.515], [6.62, 9.999, 7.534], [1.799, 3.466, 8.483], [5.679, 4.941, 7.309], [5.818, 0.955, 5.361], [1.664, 7.474, 11.11], [1.825, 1.175, 6.216], [6.521, 8.847, 11.614], [1.164, 7.209, 6.427], [4.845, 2.131, 5.912], [5.746, 4.946, 5.676], [6.251, 3.859, 9.547], [6.114, 2.38, 11.517], [1.703, 10.051, 6.222], [0.891, 1.293, 10.329], [4.496, 9.805, 14.68], [8.008, 6.187, 11.537], [6.806, 5.119, 11.698], [5.318, 7.782, 7.55], [0.31, 5.913, 7.001], [3.46, 8.271, 5.875], [1.665, 4.046, 11.974], [8.858, 8.914, 8.701], [5.643, 9.071, 8.483], [5.398, 8.371, 12.681], [2.117, 8.838, 8.3], [7.311, 4.863, 5.211], [4.976, 3.59, 5.16], [1.847, 2.175, 7.504], [2.095, 8.552, 6.702], [9.467, 7.487, 9.283], [9.344, 10.066, 13.24], [7.752, 0.835, 9.782], [9.296, 1.217, 6.042], [9.236, 5.726, 12.47], [2.989, 3.888, 9.467], [4.357, 10.012, 8.801], [9.771, 6.56, 8.026], [8.359, 6.524, 10.001], [6.4, 3.652, 7.993], [5.002, 7.804, 5.95], [8.697, 2.614, 5.466], [0.261, 7.693, 10.228], [8.28, 0.032, 5.492], [10.266, 0.207, 9.919], [8.507, 1.992, 12.198], [2.487, 6.154, 10.646], [8.967, 0.048, 8.985], [7.357, 1.329, 11.283], [1.166, 7.42, 12.621], [6.719, 10.214, 5.897], [3.318, 1.574, 5.638], [5.481, 2.404, 7.422], [0.715, 1.356, 11.968], [0.213, 0.453, 13.28], [8.514, 4.124, 6.024], [2.696, 8.718, 10.76], [6.064, 8.851, 5.272], [5.835, 3.942, 11.095], [7.756, 7.79, 12.041], [1.253, 4.799, 7.733], [5.533, 8.696, 14.296], [6.374, 2.507, 22.016], [8.818, 9.412, 19.63], [7.839, 2.505, 23.409], [0.314, 2.576, 18.244], [4.654, 7.794, 20.19], [1.121, 6.008, 22.02], [1.121, 9.512, 22.016], [1.124, 2.51, 22.026], [9.097, 9.52, 21.819], [3.885, 7.761, 23.775], [10.197, 6.027, 18.091], [6.341, 1.202, 16.04], [8.345, 3.35, 17.487], [6.691, 4.253, 23.838], [3.848, 9.522, 21.82], [1.1, 0.54, 18.662], [4.684, 9.952, 17.872], [3.883, 4.259, 23.786], [5.261, 7.756, 22.31], [7.844, 6.004, 23.408], [5.653, 2.445, 18.245], [1.446, 7.76, 23.828], [9.099, 2.508, 21.827], [5.255, 0.758, 22.308], [4.576, 2.342, 16.268], [10.321, 7.741, 20.156], [5.182, 0.719, 20.153], [0.005, 0.76, 22.311], [2.635, 0.892, 19.921], [6.345, 4.398, 18.182], [3.888, 9.637, 19.697], [6.696, 7.755, 23.834], [3.893, 5.923, 19.796], [6.402, 0.423, 17.9], [7.844, 9.509, 23.405], [3.97, 2.431, 19.618], [10.214, 0.777, 20.143], [2.075, 4.552, 16.773], [2.593, 6.008, 23.405], [6.371, 9.507, 22.02], [2.592, 2.509, 23.414], [9.131, 4.259, 23.782], [3.166, 2.276, 17.75], [1.44, 0.757, 23.838], [7.762, 4.397, 19.678], [1.216, 0.509, 16.695], [2.673, 4.11, 19.836], [2.26, 6.414, 18.769], [9.13, 0.757, 23.784], [10.164, 9.426, 18.165], [10.262, 4.284, 20.161], [8.928, 6.116, 19.759], [6.688, 0.758, 23.834], [2.109, 9.176, 18.895], [3.882, 0.76, 23.782], [1.443, 4.261, 23.84], [0.008, 7.76, 22.307], [9.04, 2.655, 19.419], [0.91, 7.782, 18.055], [0.007, 4.257, 22.314], [5.152, 4.259, 20.087], [9.098, 6.01, 21.823], [9.136, 7.761, 23.776], [3.851, 6.005, 21.822], [2.592, 9.512, 23.404], [3.848, 2.512, 21.828], [5.256, 4.254, 22.314], [8.862, 6.887, 15.287], [6.372, 6.003, 22.023], [8.728, 4.606, 15.864], [4.962, 5.966, 18.121], [7.913, 0.844, 19.232], [2.022, 7.786, 16.376], [7.774, 7.695, 19.704], [2.563, 9.836, 15.471], [10.488, 4.26, 15.031], [5.066, 4.22, 16.241], [3.121, 1.851, 15.073], [1.294, 9.918, 13.808], [7.087, 9.098, 14.694], [7.95, 1.191, 14.295], [7.306, 7.695, 16.267], [1.281, 2.569, 15.931], [10.207, 3.644, 12.878], [7.508, 9.234, 17.585], [10.294, 1.687, 14.308], [3.652, 6.039, 16.411], [7.943, 3.408, 14.592], [9.784, 7.854, 13.461], [5.387, 7.364, 15.323], [1.203, 4.504, 18.575], [2.303, 0.632, 9.873], [7.4, 5.805, 17.108]]}, "structure_after_r2SCAN": {"cell_angstrom": [10.5, 10.5, 29.0], "elements": "O O O O Si O Si O O O O O Si O O Si Si Si O Si Si O O O Si O Si O O Si O O O Si O O O O O Si Si O O Si O O O O O Si Si O O O O O O Si Si O Si O O O Si Si O O Si O O Si O Hf Hf O O O O O O O O O O O O Hf O O Hf Hf O O O Hf Hf O O Hf O Hf Hf O Hf Hf Hf Hf O O Hf O Hf O O O O O O O O O O Hf O O O O Hf Hf Hf Hf O O O O Hf O Hf O O Hf O O O O Gd O O O O O Gd Zr Gd Gd O O Gd O Gd O Zr O O", "tags": "010011110010000101000110111100010010000011101100100010111111000110101101212112222211122112221222111211121121112222121111211121222112122222212111111111111111111111111", "positions_angstrom": [[7.958, 3.794, 7.52], [6.195, 8.682, 10.016], [5.118, 6.359, 5.22], [9.864, 5.05, 5.969], [2.882, 9.69, 9.447], [0.69, 2.795, 9.571], [2.89, 4.63, 10.958], [7.072, 10.354, 11.969], [9.252, 0.925, 7.672], [0.346, 1.408, 5.538], [4.439, 4.425, 11.466], [6.62, 9.999, 7.534], [1.799, 3.466, 8.483], [5.679, 4.941, 7.309], [5.818, 0.955, 5.361], [1.681, 7.51, 11.132], [1.825, 1.175, 6.216], [6.613, 8.831, 11.589], [1.164, 7.209, 6.427], [4.845, 2.131, 5.912], [5.746, 4.946, 5.676], [6.299, 3.834, 9.549], [6.218, 2.369, 11.538], [1.703, 10.051, 6.222], [0.912, 1.324, 10.24], [5.382, 10.246, 14.661], [8.08, 6.149, 11.474], [6.898, 5.081, 11.707], [5.318, 7.782, 7.55], [0.31, 5.913, 7.001], [3.46, 8.271, 5.875], [1.832, 4.069, 12.004], [8.858, 8.914, 8.701], [5.643, 9.071, 8.483], [5.655, 8.424, 12.837], [2.117, 8.838, 8.3], [7.311, 4.863, 5.211], [4.976, 3.59, 5.16], [1.847, 2.175, 7.504], [2.095, 8.552, 6.702], [9.474, 7.485, 9.279], [9.983, 10.069, 13.328], [7.783, 0.859, 9.771], [9.296, 1.217, 6.042], [9.348, 5.735, 12.359], [2.999, 3.894, 9.457], [4.357, 10.012, 8.801], [9.771, 6.56, 8.026], [8.347, 6.489, 9.929], [6.4, 3.652, 7.993], [5.002, 7.804, 5.95], [8.697, 2.614, 5.466], [0.248, 7.681, 10.262], [8.28, 0.032, 5.492], [10.293, 0.212, 9.898], [8.651, 1.934, 12.183], [2.509, 6.191, 10.643], [8.978, 0.049, 8.982], [7.456, 1.319, 11.304], [1.239, 7.53, 12.661], [6.719, 10.214, 5.897], [3.318, 1.574, 5.638], [5.481, 2.404, 7.422], [0.831, 1.497, 11.841], [0.755, 0.576, 13.21], [8.514, 4.124, 6.024], [2.698, 8.756, 10.748], [6.064, 8.851, 5.272], [5.914, 3.918, 11.099], [7.851, 7.763, 11.95], [1.253, 4.799, 7.733], [6.187, 8.93, 14.337], [7.229, 2.759, 21.779], [9.693, 9.65, 19.424], [8.694, 2.757, 23.172], [1.093, 2.804, 18.003], [5.485, 8.049, 19.995], [1.976, 6.26, 21.782], [1.976, 9.764, 21.779], [1.979, 2.763, 21.789], [9.952, 9.773, 21.582], [4.74, 8.013, 23.538], [11.117, 6.256, 17.904], [7.075, 1.408, 16.06], [8.994, 3.531, 17.428], [7.546, 4.505, 23.601], [4.703, 9.774, 21.583], [1.954, 0.818, 18.397], [5.581, 10.002, 17.756], [4.738, 4.511, 23.549], [6.116, 8.008, 22.073], [8.699, 6.256, 23.171], [6.42, 2.676, 18.176], [2.301, 8.012, 23.591], [9.954, 2.76, 21.59], [6.11, 1.01, 22.071], [5.403, 2.63, 16.142], [11.194, 7.975, 19.9], [6.008, 0.932, 19.924], [0.86, 1.012, 22.074], [3.458, 1.131, 19.713], [7.198, 4.592, 18.182], [4.673, 9.864, 19.505], [7.552, 8.007, 23.597], [4.769, 6.216, 19.552], [7.16, 0.667, 17.922], [8.699, 9.761, 23.168], [4.74, 2.681, 19.433], [11.107, 1.023, 19.925], [2.824, 4.713, 16.488], [3.448, 6.26, 23.168], [7.226, 9.759, 21.783], [3.447, 2.761, 23.176], [9.986, 4.511, 23.545], [3.956, 2.475, 17.57], [2.295, 1.01, 23.6], [8.615, 4.518, 19.692], [2.125, 0.765, 16.433], [3.546, 4.391, 19.553], [3.21, 6.641, 18.387], [9.986, 1.009, 23.546], [11.011, 9.702, 17.92], [11.13, 4.528, 19.934], [9.715, 6.31, 19.47], [7.543, 1.01, 23.597], [2.941, 9.436, 18.647], [4.737, 1.012, 23.545], [2.298, 4.514, 23.603], [0.864, 8.012, 22.069], [9.879, 2.862, 19.298], [1.72, 8.038, 17.894], [0.862, 4.509, 22.077], [5.985, 4.558, 19.897], [9.953, 6.262, 21.585], [9.991, 8.014, 23.538], [4.706, 6.257, 21.585], [3.448, 9.764, 23.166], [4.704, 2.764, 21.591], [6.111, 4.506, 22.076], [8.945, 6.757, 15.254], [7.227, 6.255, 21.786], [9.274, 4.722, 15.754], [5.938, 6.357, 17.925], [8.76, 1.057, 19.129], [2.71, 8.004, 16.14], [8.656, 7.968, 19.61], [3.312, 9.982, 15.188], [10.972, 4.443, 14.912], [6.054, 4.484, 16.242], [4.035, 2.325, 14.826], [2.159, 10.422, 13.489], [7.79, 9.112, 14.631], [8.491, 1.152, 14.315], [7.7, 7.751, 16.582], [2.052, 2.806, 15.554], [10.327, 3.665, 12.804], [8.29, 9.462, 17.487], [10.786, 1.78, 14.254], [4.316, 6.285, 16.283], [8.524, 3.484, 14.484], [9.744, 7.843, 13.44], [5.907, 7.696, 15.424], [2.011, 4.712, 18.322], [2.314, 0.666, 9.771], [8.476, 6.101, 17.583]]}, "run_times": ["melt and quench of 2 cells with the learned potential PET-MAD, 64 runs (165 atoms): 2,067 to 12,737 s each on 4 vCPUs (AMD EPYC, Intel Xeon).", "r²SCAN relaxation in VASP, 128 runs (165 atoms): 1,001 to 4,158 s each on 16 vCPUs (AMD EPYC, Intel Xeon).", "HSE06 single point in VASP, 4 runs (165 atoms): 1,374 to 1,859 s each on 16 vCPUs (AMD EPYC, Intel Xeon)."]}